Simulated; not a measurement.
{"material": "amorphous SiO₂/largely crystalline HfO₂ with an oxide layer of V, at 3.6×10¹⁴ cations/cm²", "family": "thinner and thicker dipole layers between amorphous silica and largely crystalline hafnia", "design": {"dopant": "V", "codopant": null, "share": 50, "cations": 4}, "added_cations_1e14_per_cm2": {"V": 3.63}, "method": "Learned potentials made this structure. NEP89 quenched the two films, and PET-MAD relaxed them, and then, with every mass set to 25 u, melted the middle of the stack at 5000 K, held it at 3200 K for 4.5 ps, cooled it to 1400 K in 9 ps and then to 100 K, and relaxed it. r²SCAN at 500 eV (PAW, Γ point, dipole correction) then relaxed it for up to 12 steps, towards 0.12 eV/Å. Atoms tagged 0 stayed where the potentials put them, and those tagged 2 moved as one body. The undoped stacks' and crystalline oxides' values were calculated beforehand in the DFT code, with the same PAW files. A threshold shift is the vacuum step of a blank, which is the same stack with a layer of HfO₂, less this stack's. The blank's layer has as many cations as this one. What HSE06 adds to the blank is taken from a blank with eight. No cell was tested for whether bonds still join the silica to the hafnia.", "check_against_measurements": "At this dose the method failed its check. With La, Al and Y, mean shifts from the blank were 0.165 V off, where predicting no shift gives 0.166, though the three came out in the measured order. From the stack with no layer, which wasn't the check's zero, they were 0.05 V off. The measured values were interpolated or scaled from other doses, and the other elements and quantities are unchecked at this one. No measured shift was compared for V.", "limits": "There is no silicon channel, gate metal or fixed charge, and the layer was put at the interface by hand. The potentials have no explicit long-range electrostatics. PET-MAD's energies favour large dipoles more than r²SCAN's do, so it probably exaggerates differences between layers. The slab's free faces can set its gap. The melt's height is fixed by an assumed volume for each oxide, which the added thickness mostly repeats.", "note": "This is one small glass. Its step scatters from glass to glass by 0.6 to 1.2 V, depending on the layer, so only the mean of many is a prediction. A state's shares are as the DFT code divides it among the atoms, and another division would give other shares.", "zero_of_the_shifts": "The blank only adds HfO₂ to HfO₂, which should shift nothing, yet its vacuum step lies 0.21 ± 0.05 V from that of the stack with no layer, for an unknown cause. So the zero of these shifts is unsure by about that much, and those from the blank were mostly more negative than the measured ones. This layer's mean shift is negative from the blank and positive from the stack with no layer, so the calculation doesn't show which way it moves a threshold.", "threshold_shift_of_all_cells_V": {"mean": -0.183, "standard_error": 0.064, "cells": 127, "mean_from_the_stack_with_no_layer": 0.032}, "r2SCAN": {"vacuum_step_hafnia_less_silica_eV": -2.851, "slab_gap_eV": 0.587, "highest_filled_state_shares": {"O": 0.95, "Si": 0.04, "Hf": 0.0, "V": 0.01}, "lowest_empty_state_shares": {"O": 0.27, "Si": 0.0, "Hf": 0.04, "V": 0.69}, "threshold_shift_V": 1.013, "largest_force_left_eV_per_angstrom": 0.115, "dopants": {"V": {"effective_coordination_number": 3.83, "oxygen_bond_angstrom": 1.716, "share_of_its_oxygens_on_Si": 0.25, "share_of_its_oxygens_on_Hf": 0.69}}, "Si_O_Si_bridges": 45, "oxygens_on_one_Si": 7, "O_O_bonds": 0}, "structure_from_the_learned_potentials": {"cell_angstrom": [10.5, 10.5, 28.0], "elements": "O Si Si O O Si Si O O Si O O O O O O Si Si O O O O O Si O O O O O Si O O Si Si Si O O O O O Si O Si O O Si O Si O O O O O O Si Si Si O Si O Si O O O O O Si Si Si O O O O O O O Hf O O Hf Hf O Hf O Hf O O Hf O O O Hf O O Hf O Hf O O Hf O O O O Hf O O O Hf Hf O O O Hf O Hf O Hf O O O Hf O Hf O Hf O O O Hf O O Hf O O Hf O Hf O O O Hf O O V O O O O O V O V O O V O O", "tags": "01110110100100100000110011110000010110001101001101000110001101001101100012212112121121211212222111121122221221122221211121122112121112212211212211111111111111", "positions_angstrom": [[3.617, 1.126, 7.33], [0.243, 0.97, 11.503], [8.014, 0.622, 11.83], [8.004, 0.707, 10.202], [2.63, 7.328, 5.503], [9.23, 5.773, 12.954], [2.994, 1.335, 11.342], [6.095, 4.151, 5.74], [8.198, 4.909, 13.977], [1.507, 3.139, 6.126], [9.418, 0.23, 5.957], [1.823, 8.426, 9.774], [2.141, 4.634, 5.887], [0.182, 6.115, 5.949], [6.069, 2.864, 10.13], [10.441, 2.784, 5.794], [6.279, 2.517, 5.931], [1.749, 6.162, 6.279], [7.219, 9.412, 6.809], [8.988, 1.961, 7.88], [3.279, 10.295, 11.636], [9.401, 1.338, 12.334], [2.459, 2.173, 5.229], [8.832, 9.543, 6.91], [5.9, 3.911, 12.601], [4.74, 8.197, 11.192], [8.927, 7.337, 13.301], [2.109, 7.963, 12.172], [9.32, 8.074, 6.514], [2.61, 7.685, 8.599], [4.846, 8.746, 6.27], [6.202, 2.205, 7.53], [6.778, 5.261, 6.731], [8.053, 8.639, 13.715], [9.443, 6.507, 6.885], [10.493, 1.342, 9.937], [6.728, 1.469, 12.316], [1.699, 2.822, 7.721], [9.465, 6.393, 8.517], [7.808, 2.2, 5.479], [0.907, 8.416, 11.085], [7.294, 6.985, 10.196], [3.26, 8.761, 6.047], [10.053, 7.624, 10.741], [5.09, 1.649, 5.214], [9.194, 1.832, 6.255], [2.882, 1.566, 9.77], [3.551, 8.783, 12.106], [9.324, 9.931, 8.408], [9.026, 5.467, 11.356], [3.969, 6.852, 8.913], [2.619, 8.9, 7.524], [6.53, 4.688, 8.231], [0.452, 9.876, 11.589], [5.754, 2.575, 11.687], [3.077, 2.262, 8.357], [6.088, 8.315, 7.176], [6.265, 6.781, 6.686], [8.869, 6.626, 10.117], [1.57, 1.76, 12.005], [3.602, 1.123, 5.699], [4.211, 2.179, 11.938], [8.343, 5.433, 6.386], [1.749, 6.509, 7.887], [7.942, 9.636, 12.431], [2.821, 6.452, 15.257], [5.746, 3.326, 8.608], [9.186, 0.891, 9.094], [5.423, 7.278, 9.931], [5.972, 8.356, 8.809], [3.092, 10.142, 5.196], [4.138, 3.494, 8.457], [1.58, 2.717, 19.045], [0.295, 7.896, 20.78], [0.343, 9.647, 22.735], [6.58, 9.599, 19.148], [1.709, 9.646, 21.26], [1.63, 0.07, 14.475], [6.846, 0.956, 17.078], [6.958, 2.639, 21.278], [10.478, 7.67, 18.725], [5.547, 0.894, 20.79], [8.165, 2.509, 17.492], [4.521, 2.406, 17.942], [9.55, 4.39, 22.37], [3.412, 9.076, 16.194], [8.402, 9.643, 22.8], [0.199, 4.478, 18.639], [9.263, 3.921, 16.45], [8.069, 4.389, 20.992], [5.119, 6.241, 13.747], [6.958, 6.14, 21.278], [3.145, 9.644, 22.794], [8.404, 6.143, 22.8], [1.709, 2.645, 21.257], [2.605, 3.464, 15.132], [5.641, 7.825, 18.511], [3.188, 4.895, 12.512], [9.468, 6.001, 18.623], [6.961, 9.641, 21.274], [3.897, 10.283, 18.504], [3.816, 1.2, 15.503], [5.588, 2.639, 22.751], [5.542, 4.388, 20.792], [1.708, 6.146, 21.26], [2.824, 7.896, 20.976], [9.542, 2.757, 18.89], [8.072, 7.891, 20.987], [9.548, 7.892, 22.37], [5.557, 4.329, 18.502], [4.861, 6.592, 16.909], [5.544, 7.885, 20.791], [8.403, 2.639, 22.804], [9.55, 0.892, 22.369], [5.589, 6.137, 22.751], [2.73, 6.22, 17.287], [0.292, 4.394, 20.779], [5.58, 0.888, 18.667], [1.766, 0.993, 17.188], [1.322, 9.678, 19.091], [0.345, 2.645, 22.736], [2.749, 2.773, 16.996], [6.788, 2.659, 19.119], [4.291, 4.393, 22.372], [5.587, 9.641, 22.741], [2.041, 5.017, 14.145], [3.55, 7.857, 18.533], [2.826, 0.893, 20.974], [6.745, 4.069, 16.797], [4.291, 7.892, 22.372], [1.398, 4.596, 17.03], [6.467, 6.1, 19.09], [0.378, 1.073, 18.588], [2.822, 4.398, 20.976], [0.344, 6.143, 22.737], [8.015, 9.744, 16.786], [0.297, 0.899, 20.778], [4.292, 0.892, 22.371], [0.204, 5.345, 13.493], [9.367, 0.882, 17.204], [8.075, 0.892, 20.984], [4.98, 7.739, 15.188], [3.146, 2.644, 22.787], [3.146, 6.146, 22.791], [2.693, 9.244, 17.877], [6.214, 8.696, 16.748], [5.197, 5.809, 10.814], [3.99, 9.014, 13.711], [8.698, 9.417, 14.996], [1.528, 6.104, 19.163], [4.856, 5.29, 12.397], [6.574, 8.234, 14.188], [8.026, 4.932, 15.732], [1.376, 7.913, 17.279], [3.684, 4.624, 18.079], [3.139, 10.331, 14.865], [8.178, 6.432, 16.206], [9.089, 8.891, 18.157]]}, "structure_after_r2SCAN": {"cell_angstrom": [10.5, 10.5, 28.0], "elements": "O Si Si O O Si Si O O Si O O O O O O Si Si O O O O O Si O O O O O Si O O Si Si Si O O O O O Si O Si O O Si O Si O O O O O O Si Si Si O Si O Si O O O O O Si Si Si O O O O O O O Hf O O Hf Hf O Hf O Hf O O Hf O O O Hf O O Hf O Hf O O Hf O O O O Hf O O O Hf Hf O O O Hf O Hf O Hf O O O Hf O Hf O Hf O O O Hf O O Hf O O Hf O Hf O O O Hf O O V O O O O O V O V O O V O O", "tags": "01110110100100100000110011110000010110001101001101000110001101001101100012212112121121211212222111121122221221122221211121122112121112212211212211111111111111", "positions_angstrom": [[3.617, 1.126, 7.33], [0.233, 0.896, 11.506], [8.016, 0.567, 11.759], [7.99, 0.76, 10.154], [2.63, 7.328, 5.503], [9.218, 5.654, 12.778], [2.974, 1.244, 11.3], [6.095, 4.151, 5.74], [8.196, 4.763, 13.777], [1.507, 3.139, 6.126], [9.418, 0.23, 5.957], [1.793, 8.42, 9.754], [2.141, 4.634, 5.887], [0.182, 6.115, 5.949], [6.045, 2.797, 10.118], [10.441, 2.784, 5.794], [6.279, 2.517, 5.931], [1.749, 6.162, 6.279], [7.219, 9.412, 6.809], [8.988, 1.961, 7.88], [3.228, 10.178, 11.483], [9.384, 1.266, 12.331], [2.459, 2.173, 5.229], [8.832, 9.543, 6.91], [5.868, 3.788, 12.554], [4.742, 8.056, 11.178], [8.886, 7.198, 13.153], [2.079, 7.856, 12.113], [9.32, 8.074, 6.514], [2.61, 7.685, 8.599], [4.846, 8.746, 6.27], [6.202, 2.205, 7.53], [6.778, 5.261, 6.731], [8.035, 8.53, 13.482], [9.443, 6.507, 6.885], [10.503, 1.29, 9.947], [6.715, 1.345, 12.312], [1.699, 2.822, 7.721], [9.465, 6.393, 8.517], [7.808, 2.2, 5.479], [0.871, 8.355, 11.056], [7.284, 6.973, 10.174], [3.26, 8.761, 6.047], [10.028, 7.552, 10.738], [5.09, 1.649, 5.214], [9.194, 1.832, 6.255], [2.859, 1.564, 9.758], [3.51, 8.684, 11.983], [9.324, 9.931, 8.408], [8.998, 5.344, 11.196], [3.969, 6.852, 8.913], [2.619, 8.9, 7.524], [6.53, 4.688, 8.231], [0.417, 9.799, 11.594], [5.738, 2.436, 11.655], [3.077, 2.262, 8.357], [6.088, 8.315, 7.176], [6.265, 6.781, 6.686], [8.848, 6.588, 10.063], [1.572, 1.661, 12.009], [3.602, 1.123, 5.699], [4.216, 2.004, 11.946], [8.343, 5.433, 6.386], [1.749, 6.509, 7.887], [7.982, 9.529, 12.207], [2.795, 6.387, 14.981], [5.746, 3.326, 8.608], [9.198, 0.894, 9.077], [5.452, 7.224, 9.881], [5.972, 8.356, 8.809], [3.092, 10.142, 5.196], [4.138, 3.494, 8.457], [1.487, 2.629, 18.707], [0.207, 7.805, 20.446], [0.256, 9.556, 22.401], [6.53, 9.513, 18.822], [1.622, 9.555, 20.926], [1.566, -0.036, 14.249], [6.775, 0.868, 16.765], [6.87, 2.548, 20.944], [10.41, 7.576, 18.404], [5.459, 0.803, 20.456], [8.097, 2.417, 17.197], [4.462, 2.319, 17.632], [9.462, 4.299, 22.036], [3.379, 9.0, 15.981], [8.314, 9.552, 22.466], [0.094, 4.375, 18.272], [9.222, 3.925, 16.308], [7.982, 4.298, 20.658], [5.138, 6.109, 13.613], [6.87, 6.049, 20.944], [3.057, 9.553, 22.46], [8.316, 6.052, 22.466], [1.621, 2.554, 20.923], [2.657, 3.406, 14.84], [5.583, 7.718, 18.22], [3.212, 4.826, 12.252], [9.392, 5.927, 18.315], [6.874, 9.55, 20.94], [3.822, 10.179, 18.264], [3.769, 1.128, 15.274], [5.5, 2.548, 22.416], [5.455, 4.298, 20.458], [1.62, 6.055, 20.926], [2.736, 7.805, 20.642], [9.458, 2.641, 18.606], [7.985, 7.8, 20.652], [9.46, 7.801, 22.036], [5.472, 4.244, 18.166], [4.815, 6.475, 16.669], [5.456, 7.794, 20.457], [8.315, 2.548, 22.469], [9.462, 0.802, 22.035], [5.501, 6.046, 22.417], [2.668, 6.116, 16.98], [0.205, 4.303, 20.444], [5.506, 0.795, 18.336], [1.691, 0.893, 16.871], [1.261, 9.589, 18.783], [0.258, 2.554, 22.402], [2.699, 2.677, 16.68], [6.713, 2.571, 18.796], [4.203, 4.302, 22.038], [5.5, 9.55, 22.407], [2.053, 4.945, 13.867], [3.489, 7.736, 18.268], [2.739, 0.802, 20.64], [6.666, 3.965, 16.468], [4.204, 7.801, 22.038], [1.33, 4.518, 16.682], [6.416, 5.996, 18.787], [0.3, 0.963, 18.246], [2.735, 4.307, 20.642], [0.256, 6.052, 22.402], [7.957, 9.67, 16.525], [0.21, 0.808, 20.444], [4.205, 0.801, 22.036], [0.192, 5.239, 13.295], [9.301, 0.822, 16.862], [7.987, 0.801, 20.649], [4.979, 7.654, 14.934], [3.058, 2.553, 22.453], [3.058, 6.055, 22.457], [2.646, 9.117, 17.609], [6.173, 8.592, 16.469], [5.279, 5.689, 10.676], [3.963, 8.957, 13.568], [8.668, 9.302, 14.769], [1.442, 5.998, 18.831], [4.891, 5.18, 12.238], [6.531, 8.177, 13.901], [7.963, 4.868, 15.507], [1.333, 7.822, 16.983], [3.593, 4.507, 17.788], [3.072, 10.256, 14.663], [8.032, 6.39, 15.942], [9.079, 8.886, 17.905]]}, "run_times": ["melt and quench of 2 cells with the learned potential PET-MAD, 64 runs (158 atoms): 4,164 to 5,514 s each on 4 vCPUs (AMD EPYC).", "r²SCAN relaxation, 128 runs (158 atoms): 107 to 878 s each on 16 vCPUs (AMD EPYC, Intel Xeon).", "HSE06 single point, 4 runs (158 atoms): 490 to 1,251 s each on 16 vCPUs (AMD EPYC, Intel Xeon)."]}